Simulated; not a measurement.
{"formula": "LiBH2", "space_group": "Cm", "property": "refractive index and optical absorption", "method": {"name": "r²SCAN by independent particles, moved to HSE06's gap, without excitons, local fields, phonons or spin–orbit coupling", "program": "dft", "known_error": "In our tests on 54 crystals with direct gaps over 1.2 eV, it missed the refractive index measured below the gap by 3% on average, while Abbe numbers were about a quarter too high, and absorption near the edge was often only half the measured."}, "notes": ["The onsets share the error of HSE06's gap. In our tests on 150 semiconductors to which it gave 1 to 4 eV, HSE06 missed the measured gap by 0.3 eV on average, and was up to about 1 eV too narrow in ionic ones.", "Coordinates of k are in the reciprocal axes of the conventional cell.", "The remaining notes are on the crystal's structure and ground state.", "The gap in r²SCAN is typically 20 to 30% too narrow, by our tests."], "structure": {"cell": {"a": 8.154, "b": 3.139, "c": 4.885, "beta": 97.82}, "sites": [["Li", "2a", 0, 0, 0], ["Li", "2a", 0.2683, 0, 0.444], ["B", "2a", 0.004, 0, 0.5024], ["B", "2a", 0.5169, 0, 0.3252], ["H", "2a", 0.1183, 0, 0.7011], ["H", "2a", 0.4026, 0, 0.1194], ["H", "2a", 0.6405, 0, 0.196], ["H", "2a", 0.8784, 0, 0.6253]], "relaxed_in": "r²SCAN", "starting_structure": "a calculated one from the Alexandria database"}, "values": {"refractive_index_at_long_wavelengths": 1.88, "electronic_permittivity": 3.54, "refractive_index_at_589_nm": 1.92, "refractive_index_at_589_nm_by_polarisation": {"at 11° from a": 1.91, "at 19° from c": 1.92, "along b": 1.94}, "birefringence_at_long_wavelengths": 0.03, "birefringence_at_589_nm": 0.035, "abbe_number": 31, "onset_of_direct_absorption_at_1_per_μm_eV": 5.17, "onset_above_band_gap_eV": 1.74, "onset_of_direct_absorption_at_10_per_μm_eV": 5.68, "direct_absorption_at_589_nm_per_μm": 0, "efficiency_of_an_ideal_solar_cell_0.5_μm_thick_by_direct_absorption_percent": 0.0}, "ground_state": {"method": "r²SCAN", "program": "dft", "energy_above_hull_meV_per_atom": 57, "magnetic_order": "none"}, "notes_on_the_results": {"notes": ["Every transition is moved up by 0.70 eV, which makes the least direct gap 3.75 eV, as in HSE06. The band gap in HSE06 is 3.43 eV, and without phonons nothing is absorbed between the two.", "The transition across r²SCAN's least direct gap, at the zone-boundary point k = (1, 0, 0), is weak: its Kane energy 2|p|²/m is 0.06 eV, as a mean over polarisations. The first transition at that point whose mean Kane energy is 1 eV or more lies 1.75 eV higher.", "Direct absorption that is under 1 per μm, but can still matter in a thick piece, begins at the least direct gap of 3.75 eV.", "Some polarisation reaches 1 per μm at 4.28 eV, and at 5.20 eV all of them do, a spread of 0.92 eV. The first polarisation lies along b and the last at 22° from a, 90° apart. In between, the strongest absorption falls back to 1.2 per μm, at 5.15 eV.", "Up to 11 eV, the mean ε₂, smoothed by 0.1 eV, has a peak of 7.6 at 8.0 eV."]}, "run_times": {"this_property": ["HSE06 single point with band energies (8 atoms, 162 k-points, bands at 3 k-points): 6 s on 16 vCPUs (Intel Xeon).", "r²SCAN single point with independent-particle optics (8 atoms, 288 k-points, 144-point k-mesh for the optics, 26 bands, k·p interpolation between the k-points): 22 s on 4 vCPUs (Intel Xeon).", "r²SCAN single point with independent-particle optics (8 atoms, 288 k-points, 1 k-point for the optics, 12 empty bands): 9 s on 4 vCPUs (Intel Xeon).", "Together these used 3.7 vCPU-minutes."]}}